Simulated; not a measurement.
{"formula": "SrCo3Pd4O12", "space_group": "Im-3", "property": "band gap", "method": {"name": "HSE06, without phonons or spin–orbit coupling", "program": "dft", "known_error": "In our tests HSE06 left no gap in two magnets that are measured to have one of about 1 eV or more."}, "notes": ["The calculation keeps the crystal's symmetry, so it could miss a gap that needs orbitals or charges to order, or atoms to pair.", "The remaining notes are on the crystal's structure and ground state.", "r²SCAN+U can choose the wrong magnetic order, or give one to a crystal that really has none."], "caution": "The crystal's structure or ground state is in some doubt; see the notes after the results.", "structure": {"cell": {"a": 7.535}, "sites": [["Sr", "2a", 0, 0, 0], ["Co", "6b", 0, 0.5, 0.5], ["Pd", "8c", 0.25, 0.25, 0.25], ["O", "24g", 0, 0.1725, 0.3174]], "relaxed_in": "r²SCAN+U (U = 2.3 eV on Co)", "starting_structure": "a calculated one from the Open Quantum Materials Database"}, "values": {"band_gap_eV": 0.0, "sizes_of_the_largest_moments_within_atomic_spheres_μB": {"Co": 2.24}}, "ground_state": {"method": "r²SCAN+U", "program": "dft", "energy_above_hull_meV_per_atom": 77, "band_gap_eV": 0.0, "magnetic_order": "antiferromagnetic"}, "notes_on_the_results": {"notes": ["The remaining notes are on the crystal's structure and ground state.", "The crystal comes out as a metal with its U, which suits insulators: a U favours moments, and an order of charges or orbitals that would open a gap can be missed."]}, "run_times": {"this_property": ["HSE06 single point with band energies, 2 runs (40 atoms, 32 k-points, bands at 5 k-points, spin-polarised): 89 s to 2.9 min each on 32 vCPUs (Intel Xeon).", "PBEsol+U single point, 2 runs (40 atoms, 2×2×2 k-mesh, spin-polarised): 20 to 24 s each on 4 vCPUs (Intel Xeon).", "PBEsol+U search for the lowest filling of the orbitals (40 atoms, 2×2×2 k-mesh, spin-polarised, light settings): 4.0 min on 16 vCPUs (Intel Xeon).", "Together these used 3.5 vCPU-hours."]}}